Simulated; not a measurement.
{"formula": "BaPdRuO6", "space_group": "P312", "property": "phonon spectrum", "method": {"name": "harmonic phonons by finite displacements in r²SCAN", "program": "Our DFT code for the forces and phonopy 4.13 for the interpolation, with our own scripts for the force constants and sums", "known_error": "In our tests of r²SCAN, 11 of 136 crystals with a measured structure had an imaginary mode, and in 7 crystals whose lowest mode was at 20i to 73i cm⁻¹, VASP's lay within 9 cm⁻¹ of it."}, "notes": ["The force constants are from frozen waves at 6 distinct wavevectors, on a superlattice that is at least 10 Å across.", "Its magnetic state has less symmetry than its space group, as has any distortion that comes with it, which can split modes, and where it makes two kinds of one named point, the softer is listed.", "The electrons are smeared by 0.15 eV, which weakens any anomaly that comes from the Fermi surface.", "The zone's boundary is listed only where a wave doubles the cell.", "The k-points can move a metal's low modes far: in our tests a denser mesh raised one by half in one metal, and made a large imaginary one real in another.", "The spectrum is that of this magnetic state, and weak moments that the real metal lacks could hide an instability.", "The dispersion's lines are in the reciprocal axes of the conventional cell, and run from Γ up to the wave that doubles the primitive cell. A point with * is interpolated, which is least sure for the lowest branches, and can make a real mode imaginary. The moments make some equivalent directions unlike. Each line is only one of those, and its indices don't say which.", "A negative frequency is an imaginary one.", "The remaining notes are on the crystal's structure and ground state.", "Without a U, r²SCAN can turn an insulating oxide or halide with moments into a metal.", "r²SCAN can give a metal moments that are too large, or that the real one lacks, and can choose the wrong order."], "caution": "Some of these results are doubtful; see the notes after them.", "values": {"has_imaginary_modes": true, "most_imaginary_frequency_cm-1": -117, "most_imaginary_at": "M", "highest_frequency_cm-1": 677, "optical_frequencies_at_gamma_cm-1": [89, 93, 98, 115, 201, 206, 225, 235, 244, 301, 304, 309, 416, 453, 492, 505, 518, 534, 542, 571, 586, 593, 598, 677], "frequencies_at_zone_boundary_cm-1": {"M": [-117, 59, 73, 78, 101, 107, 130, 185, 197, 225, 233, 256, 262, 299, 312, 449, 473, 498, 500, 525, 538, 556, 562, 566, 589, 597, 641], "L": [-54, 58, 79, 84, 92, 118, 141, 182, 190, 224, 227, 256, 264, 304, 305, 461, 468, 494, 512, 543, 546, 550, 557, 566, 574, 610, 611], "A": [55, 55, 70, 73, 89, 106, 151, 201, 202, 233, 241, 257, 290, 307, 310, 440, 476, 490, 511, 519, 535, 542, 563, 578, 582, 620, 642]}, "dispersion_cm-1": {"(ζ, 0, 0)": {"ζ = 0": [0, 0, 0, 89, 93, 98, 115, 201, 206, 225, 235, 244, 301, 304, 309, 416, 453, 492, 505, 518, 534, 542, 571, 586, 593, 598, 677], "ζ = 1/8*": [-20, 31, 50, 85, 92, 98, 130, 192, 206, 231, 232, 242, 294, 305, 311, 420, 458, 491, 504, 510, 541, 545, 568, 586, 591, 596, 673], "ζ = 1/4*": [-13, 50, 75, 84, 95, 110, 149, 172, 206, 227, 237, 247, 280, 305, 311, 432, 467, 489, 499, 506, 547, 551, 564, 581, 589, 596, 664], "ζ = 1/2": [32, 55, 82, 97, 103, 109, 164, 184, 197, 227, 236, 253, 256, 303, 310, 454, 465, 487, 500, 513, 544, 556, 565, 579, 583, 587, 652]}, "(ζ, ζ, 0)": {"ζ = 0": [0, 0, 0, 89, 93, 98, 115, 201, 206, 225, 235, 244, 301, 304, 309, 416, 453, 492, 505, 518, 534, 542, 571, 586, 593, 598, 677], "ζ = 1/8*": [-36, 41, 59, 77, 95, 103, 128, 178, 208, 226, 242, 248, 282, 301, 313, 430, 463, 489, 499, 514, 542, 552, 562, 579, 590, 601, 664], "ζ = 1/3*": [46, 70, 94, 101, 103, 110, 148, 187, 192, 199, 233, 248, 268, 294, 318, 444, 468, 501, 508, 520, 534, 550, 553, 561, 591, 619, 636], "ζ = 1/2": [32, 55, 82, 97, 103, 109, 164, 184, 197, 227, 236, 253, 256, 303, 310, 454, 465, 487, 500, 513, 544, 556, 565, 579, 583, 587, 652]}, "(0, 0, ζ)": {"ζ = 0": [0, 0, 0, 89, 93, 98, 115, 201, 206, 225, 235, 244, 301, 304, 309, 416, 453, 492, 505, 518, 534, 542, 571, 586, 593, 598, 677], "ζ = 1/24*": [-4, 9, 11, 89, 93, 99, 116, 201, 206, 225, 235, 244, 300, 304, 309, 416, 453, 492, 505, 518, 534, 542, 571, 586, 593, 597, 676], "ζ = 1/4*": [32, 36, 59, 81, 86, 106, 135, 201, 204, 228, 237, 251, 297, 306, 310, 427, 464, 491, 508, 518, 535, 542, 567, 584, 589, 604, 662], "ζ = 1/2": [55, 55, 70, 73, 89, 106, 151, 201, 202, 233, 241, 257, 290, 307, 310, 440, 476, 490, 511, 519, 535, 542, 563, 578, 582, 620, 642]}}, "density_of_states": {"bin_width_cm-1": 40, "percent_of_modes": [1, 9, 9, 5, 6, 8, 8, 8, 0, 0, 2, 6, 10, 10, 11, 4, 2], "percent_imaginary": 1.1}, "mean_frequency_cm-1": null, "zero_point_energy_meV_per_atom": null, "vibrational_entropy_J_per_K_mol_atoms": null, "isochoric_heat_capacity_J_per_K_mol_atoms": null}, "structure": {"cell": {"a": 5.226, "c": 5.678}, "sites": [["Ba", "1a", 0, 0, 0], ["Pd", "1d", "1/3", "2/3", 0.5], ["Ru", "1f", "2/3", "1/3", 0.5], ["O", "6l", 0.3882, 0.0092, 0.6896]], "relaxed_in": "r²SCAN", "starting_structure": "a calculated one from the Alexandria database"}, "ground_state": {"method": "r²SCAN", "program": "our DFT code", "energy_above_hull_meV_per_atom": 43, "magnetic_order": "ferromagnetic"}, "notes_on_the_results": {"notes": ["The imaginary modes weren't calculated again with more k-points, although too few can make one where the bands are steep.", "There are imaginary modes at 2 of the 6 wavevectors that were calculated. The lowest calculated mode is 117i cm⁻¹ at M. It has 54% of its kinetic energy on O, 30% on Ru and 14% on Pd, and moves the atoms mostly perpendicular to c. O moves furthest. So in r²SCAN the crystal would distort at 0 K, but that functional can invent such a mode in a magnetic metal. In our test it gave a stable ferromagnet (hcp Co) a mode of about 250i cm⁻¹ in two codes, where PBEsol has a real one at 266 cm⁻¹.", "The sums over the modes don't count as values, since they need every mode to be real. With every imaginary mode, which is 1.1% of all, taken as a real one of the same size, the sums over the zone give a mean frequency of 336 cm⁻¹, a zero-point energy of 62.5 meV per atom, and at 298 K an entropy of 22.6 and a heat capacity of 19.4 J/(K·mol of atoms). The lowest gap in the spectrum runs from 320 to 416 cm⁻¹.", "It's calculated as a metal, without LO–TO splitting, so if the real crystal has a gap, the top of each band of modes may be too low.", "The forces are those of its calculated ferromagnetic order at 0 K.", "The remaining notes are on the crystal's structure and ground state.", "A distortion to a lower symmetry strains the crystal by up to 1.0% and shifts atoms by up to 0.03 Å, which is averaged out in the structure that is given.", "The ground state leaves out spin–orbit coupling, which is strong on Ru, and can change or remove the moments, and with them the order and any gap."]}, "run_times": {"this_property": ["Our DFT code, r²SCAN single point, 128 runs (spin-polarised): from 21 s (9 atoms, 480 k-points) to 69 s (18 atoms, 240 k-points) on 16 vCPUs (AMD EPYC), summing to 97 min.", "phonopy, phonon spectrum and thermal properties from given force constants (9 atoms): 2 s on 4 vCPUs (AMD EPYC).", "phonopy, phonon density of states from given force constants (9 atoms): 2 s on 4 vCPUs (AMD EPYC).", "phonopy, phonon dispersion from given force constants (9 atoms): 2 s on 4 vCPUs (AMD EPYC).", "Together these used 26 vCPU-hours."]}}